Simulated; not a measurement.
{"series": "Ions by the loss of F from SiH2FX, in the gas", "what_changes": "the ligand X", "about": "These values are gathered from the members' own records, and the series may have further members that aren't given here. A pair of members is compared in the methods that have both. The methods disagree on it if two put it in opposite orders, each by more than any stated margin, and it's otherwise too close to tell if one is within that margin. Signs are counted likewise. A percentage is null where the mean size is within the margin. Agreement between methods doesn't show that they're right.", "quantities": [{"quantity": "the threshold at 0 K of dissociative attachment, with the electron on what is lost, in eV", "methods_and_checks": ["A threshold is the least energy that an electron has to bring for the parts at rest, with no barrier or resonance calculated, and a negative one means that the step gives out energy. Single points in PySCF, in a triple-zeta basis with diffuse functions (quadruple zeta for CCSD(T)), on ωB97X-D3(BJ) structures, with a shared spin–orbit shift and, unless the value is vertical, zero-point energy. A member may never have been made. Each ion has the lowest form that any start reached. Other isomers weren't searched for, and may lie lower. Thresholds of attachment aren't checked against measurements."], "members": [{"member": "e⁻ + SiH2FCl → SiH2Cl + F⁻ (X = Cl)", "ωB97M-V": 3.27, "PBE0-D3(BJ)": 3.1, "r²SCAN-D4": 3.13, "B2GP-PLYP-D3(BJ)": 3.19, "CCSD(T)": 3.28}, {"member": "e⁻ + SiH2FBr → SiH2Br + F⁻ (X = Br)", "ωB97M-V": 3.2, "PBE0-D3(BJ)": 3.03, "r²SCAN-D4": 3.06, "B2GP-PLYP-D3(BJ)": 3.11, "CCSD(T)": 3.2}, {"member": "e⁻ + SiH2FI → SiH2I + F⁻ (X = I)", "ωB97M-V": 3.09, "PBE0-D3(BJ)": 2.93, "r²SCAN-D4": 2.95, "B2GP-PLYP-D3(BJ)": 3.0, "CCSD(T)": 3.08}, {"member": "e⁻ + SiH2F(NsBu2) → SiH2(NsBu2) + F⁻ (X = NsBu2, di-sec-butylamido)", "ωB97M-V": 3.37, "PBE0-D3(BJ)": 3.18, "r²SCAN-D4": 3.2, "B2GP-PLYP-D3(BJ)": 3.27}], "agreement": {"margin": 0.05, "all methods": {"on_each_member's_sign": {"agree": 4, "disagree": 0}, "on_each_pair's_order": {"agree": 6, "disagree": 0}}, "PBE0-D3(BJ) against ωB97M-V": {"on_each_member's_sign": {"agree": 4, "disagree": 0}, "on_each_pair's_order": {"agree": 6, "disagree": 0}, "mean_difference": -0.172, "mean_absolute_difference_as_percent_of_the_mean_size": 5.3, "mean_absolute_difference_in_changes_between_members_as_percent_of_their_mean_size": 9.9}, "r²SCAN-D4 against ωB97M-V": {"on_each_member's_sign": {"agree": 4, "disagree": 0}, "on_each_pair's_order": {"agree": 6, "disagree": 0}, "mean_difference": -0.147, "mean_absolute_difference_as_percent_of_the_mean_size": 4.6, "mean_absolute_difference_in_changes_between_members_as_percent_of_their_mean_size": 9.9}, "B2GP-PLYP-D3(BJ) against ωB97M-V": {"on_each_member's_sign": {"agree": 4, "disagree": 0}, "on_each_pair's_order": {"agree": 6, "disagree": 0}, "mean_difference": -0.09, "mean_absolute_difference_as_percent_of_the_mean_size": 2.8, "mean_absolute_difference_in_changes_between_members_as_percent_of_their_mean_size": 6.6}, "CCSD(T) against ωB97M-V": {"on_each_member's_sign": {"agree": 3, "disagree": 0}, "on_each_pair's_order": {"agree": 3, "disagree": 0}, "mean_difference": 0.0, "mean_absolute_difference_as_percent_of_the_mean_size": 0.2, "mean_absolute_difference_in_changes_between_members_as_percent_of_their_mean_size": 11.1}}}, {"quantity": "the threshold at 0 K of dissociative ionisation, in eV", "methods_and_checks": ["A threshold is the least energy that an electron has to bring for the parts at rest, with no barrier or resonance calculated, and a negative one means that the step gives out energy. Single points in PySCF, in a triple-zeta basis with diffuse functions (quadruple zeta for CCSD(T)), on ωB97X-D3(BJ) structures, with a shared spin–orbit shift and, unless the value is vertical, zero-point energy. A member may never have been made. Each ion has the lowest form that any start reached. Other isomers weren't searched for, and may lie lower. The check that follows covers only the members that are marked as within it. On 16 measured thresholds of dissociative ionisation (of halomethanes, three hydrides and three carbonyls), ωB97M-V is off by a mean of 0.25 eV (2.1%), which passes the limit of 3% that was set beforehand, as do its trends."], "members": [{"member": "e⁻ + SiH2FCl → SiH2Cl⁺ + F + 2 e⁻ (X = Cl)", "ωB97M-V": 14.36, "PBE0-D3(BJ)": 14.3, "r²SCAN-D4": 14.46, "B2GP-PLYP-D3(BJ)": 14.36, "CCSD(T)": 14.48}, {"member": "e⁻ + SiH2FBr → SiH2Br⁺ + F + 2 e⁻ (X = Br)", "ωB97M-V": 14.21, "PBE0-D3(BJ)": 14.13, "r²SCAN-D4": 14.29, "B2GP-PLYP-D3(BJ)": 14.19, "CCSD(T)": 14.31}, {"member": "e⁻ + SiH2FI → SiH2I⁺ + F + 2 e⁻ (X = I)", "ωB97M-V": 13.99, "PBE0-D3(BJ)": 13.88, "r²SCAN-D4": 14.03, "B2GP-PLYP-D3(BJ)": 13.93, "CCSD(T)": 14.03}, {"member": "e⁻ + SiH2F(NsBu2) → SiH2(NsBu2)⁺ + F + 2 e⁻ (X = NsBu2, di-sec-butylamido)", "ωB97M-V": 12.55, "PBE0-D3(BJ)": 12.39, "r²SCAN-D4": 12.53, "B2GP-PLYP-D3(BJ)": 12.48}], "agreement": {"margin": 0.05, "all methods": {"on_each_member's_sign": {"agree": 4, "disagree": 0}, "on_each_pair's_order": {"agree": 6, "disagree": 0}}, "PBE0-D3(BJ) against ωB97M-V": {"on_each_member's_sign": {"agree": 4, "disagree": 0}, "on_each_pair's_order": {"agree": 6, "disagree": 0}, "mean_difference": -0.102, "mean_absolute_difference_as_percent_of_the_mean_size": 0.7, "mean_absolute_difference_in_changes_between_members_as_percent_of_their_mean_size": 5.8}, "r²SCAN-D4 against ωB97M-V": {"on_each_member's_sign": {"agree": 4, "disagree": 0}, "on_each_pair's_order": {"agree": 6, "disagree": 0}, "mean_difference": 0.05, "mean_absolute_difference_as_percent_of_the_mean_size": 0.4, "mean_absolute_difference_in_changes_between_members_as_percent_of_their_mean_size": 7.1}, "B2GP-PLYP-D3(BJ) against ωB97M-V": {"on_each_member's_sign": {"agree": 4, "disagree": 0}, "on_each_pair's_order": {"agree": 6, "disagree": 0}, "mean_difference": -0.0375, "mean_absolute_difference_as_percent_of_the_mean_size": 0.3, "mean_absolute_difference_in_changes_between_members_as_percent_of_their_mean_size": 4.4}, "CCSD(T) against ωB97M-V": {"on_each_member's_sign": {"agree": 3, "disagree": 0}, "on_each_pair's_order": {"agree": 3, "disagree": 0}, "mean_difference": 0.0867, "mean_absolute_difference_as_percent_of_the_mean_size": 0.6, "mean_absolute_difference_in_changes_between_members_as_percent_of_their_mean_size": 21.6}}}, {"quantity": "the threshold at 0 K of dissociative attachment, with the electron on what remains, in eV", "methods_and_checks": ["A threshold is the least energy that an electron has to bring for the parts at rest, with no barrier or resonance calculated, and a negative one means that the step gives out energy. Single points in PySCF, in a triple-zeta basis with diffuse functions (quadruple zeta for CCSD(T)), on ωB97X-D3(BJ) structures, with a shared spin–orbit shift and, unless the value is vertical, zero-point energy. A member may never have been made. Each ion has the lowest form that any start reached. Other isomers weren't searched for, and may lie lower. Thresholds of attachment aren't checked against measurements."], "members": [{"member": "e⁻ + SiH2FCl → SiH2Cl⁻ + F (X = Cl)", "ωB97M-V": 4.68, "PBE0-D3(BJ)": 4.57, "r²SCAN-D4": 4.73, "B2GP-PLYP-D3(BJ)": 4.8, "CCSD(T)": 4.78}, {"member": "e⁻ + SiH2FBr → SiH2Br⁻ + F (X = Br)", "ωB97M-V": 4.46, "PBE0-D3(BJ)": 4.35, "r²SCAN-D4": 4.52, "B2GP-PLYP-D3(BJ)": 4.57, "CCSD(T)": 4.54}, {"member": "e⁻ + SiH2FI → SiH2I⁻ + F (X = I)", "ωB97M-V": 4.17, "PBE0-D3(BJ)": 4.07, "r²SCAN-D4": 4.23, "B2GP-PLYP-D3(BJ)": 4.29, "CCSD(T)": 4.24}, {"member": "e⁻ + SiH2F(NsBu2) → SiH2(NsBu2)⁻ + F (X = NsBu2, di-sec-butylamido)", "ωB97M-V": 5.46, "PBE0-D3(BJ)": 5.32, "r²SCAN-D4": 5.45, "B2GP-PLYP-D3(BJ)": 5.58}], "agreement": {"margin": 0.05, "all methods": {"on_each_member's_sign": {"agree": 4, "disagree": 0}, "on_each_pair's_order": {"agree": 6, "disagree": 0}}, "PBE0-D3(BJ) against ωB97M-V": {"on_each_member's_sign": {"agree": 4, "disagree": 0}, "on_each_pair's_order": {"agree": 6, "disagree": 0}, "mean_difference": -0.115, "mean_absolute_difference_as_percent_of_the_mean_size": 2.5, "mean_absolute_difference_in_changes_between_members_as_percent_of_their_mean_size": 2.9}, "r²SCAN-D4 against ωB97M-V": {"on_each_member's_sign": {"agree": 4, "disagree": 0}, "on_each_pair's_order": {"agree": 6, "disagree": 0}, "mean_difference": 0.04, "mean_absolute_difference_as_percent_of_the_mean_size": 1.0, "mean_absolute_difference_in_changes_between_members_as_percent_of_their_mean_size": 5.4}, "B2GP-PLYP-D3(BJ) against ωB97M-V": {"on_each_member's_sign": {"agree": 4, "disagree": 0}, "on_each_pair's_order": {"agree": 6, "disagree": 0}, "mean_difference": 0.118, "mean_absolute_difference_as_percent_of_the_mean_size": 2.5, "mean_absolute_difference_in_changes_between_members_as_percent_of_their_mean_size": 0.7}, "CCSD(T) against ωB97M-V": {"on_each_member's_sign": {"agree": 3, "disagree": 0}, "on_each_pair's_order": {"agree": 3, "disagree": 0}, "mean_difference": 0.0833, "mean_absolute_difference_as_percent_of_the_mean_size": 1.9, "mean_absolute_difference_in_changes_between_members_as_percent_of_their_mean_size": 5.9}}}]}